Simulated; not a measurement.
{"series": "X–H → bare X + H on a nearby anion (X is the site's own atom), at the dangling bond that H168 leaves in a stack of Si₃N₄ on the polar faces of Al₀.₂₅Ga₀.₇₅N, and in stacks of the same bonding, by the channel's share of Al", "what_changes": "the channel's share of Al", "about": "These values are gathered from the members' own records, and the series may have further members that aren't given here. A pair of members is compared in the methods that have both. The methods disagree on it if two put it in opposite orders, each by more than any stated margin, and it's otherwise too close to tell if one is within that margin. Signs are counted likewise. A percentage is null where the mean size is within the margin. Agreement between methods doesn't show that they're right.", "quantities": [{"quantity": "the barrier from the start, in eV", "methods_and_checks": ["Plane-wave PAW DFT, with waves that fade out about a cutoff of 510 eV and end at 561, the one k-point (¼, ¼, ¼) and 0.01 eV of Gaussian smearing. A learned potential proposed each route, and r²SCAN and HSE06 each relaxed its ends and its elastic band, unless a member's note says otherwise. The other hybrids are single points on HSE06's path, and the other functionals on r²SCAN's. Each member has its own lowest route, so the partner atoms can differ, as well as what the series changes. A route has a start and an end. Each is this route's own local minimum, with the reactants or the products side by side, and their lowest form can lie well under it. Against 10 measured activation energies of H₂'s reaction with dangling bonds and of the H's loss, with zero-point terms, HSE06 was 0.35 eV off on average (16% of their size). That missed our marks, but beat predicting no change between like cases. The others' mean misses were: HISS 0.36 eV (17%), r²SCAN 0.39 eV (18%). At the Si and Ge of a channel, its barriers counted from H₂ in the gas were on average 0.33 eV too low (21%), and its energies to free an H atom 0.48 eV too high (18%). Some of the measured barriers count from H₂ dissolved in the oxide, which could move that first error by 0.1 eV (6%) either way. Those are all in Si, SiGe, SiC or SiO₂, and no other material's, passivant's or step's energy was checked."], "members": [{"member": "0%: a dangling bond on Si, backed by three N, with GaN", "note": "In HSE06 and r²SCAN the step between the relaxed ends differs from its name, as Si167–N248 also breaks and N179–Si189 also forms.", "HSE06": 1.93, "HISS": 2.1, "r²SCAN": 1.85, "RPBE": 1.81}, {"member": "25%: a dangling bond on Si, backed by three N, with Al₀.₂₅Ga₀.₇₅N"}]}, {"quantity": "the reverse barrier, in eV", "methods_and_checks": ["Plane-wave PAW DFT, with waves that fade out about a cutoff of 510 eV and end at 561, the one k-point (¼, ¼, ¼) and 0.01 eV of Gaussian smearing. A learned potential proposed each route, and r²SCAN and HSE06 each relaxed its ends and its elastic band, unless a member's note says otherwise. The other hybrids are single points on HSE06's path, and the other functionals on r²SCAN's. Each member has its own lowest route, so the partner atoms can differ, as well as what the series changes. A route has a start and an end. Each is this route's own local minimum, with the reactants or the products side by side, and their lowest form can lie well under it. Against 10 measured activation energies of H₂'s reaction with dangling bonds and of the H's loss, with zero-point terms, HSE06 was 0.35 eV off on average (16% of their size). That missed our marks, but beat predicting no change between like cases. The others' mean misses were: HISS 0.36 eV (17%), r²SCAN 0.39 eV (18%). At the Si and Ge of a channel, its barriers counted from H₂ in the gas were on average 0.33 eV too low (21%), and its energies to free an H atom 0.48 eV too high (18%). Some of the measured barriers count from H₂ dissolved in the oxide, which could move that first error by 0.1 eV (6%) either way. Those are all in Si, SiGe, SiC or SiO₂, and no other material's, passivant's or step's energy was checked."], "members": [{"member": "0%: a dangling bond on Si, backed by three N, with GaN", "note": "In HSE06 and r²SCAN the step between the relaxed ends differs from its name, as Si167–N248 also breaks and N179–Si189 also forms.", "HSE06": 0.68, "HISS": 0.78, "r²SCAN": 0.54, "RPBE": 0.47}, {"member": "25%: a dangling bond on Si, backed by three N, with Al₀.₂₅Ga₀.₇₅N", "HSE06": 1.37, "HISS": 1.39, "r²SCAN": 1.2, "RPBE": 1.35}], "agreement": {"margin": 0.05, "all methods": {"on_each_member's_sign": {"agree": 2, "disagree": 0}, "on_each_pair's_order": {"agree": 1, "disagree": 0}}, "HISS against HSE06": {"on_each_member's_sign": {"agree": 2, "disagree": 0}, "on_each_pair's_order": {"agree": 1, "disagree": 0}, "mean_difference": 0.06, "mean_absolute_difference_as_percent_of_the_mean_size": 5.9, "mean_absolute_difference_in_changes_between_members_as_percent_of_their_mean_size": 11.6}, "r²SCAN against HSE06": {"on_each_member's_sign": {"agree": 2, "disagree": 0}, "on_each_pair's_order": {"agree": 1, "disagree": 0}, "mean_difference": -0.155, "mean_absolute_difference_as_percent_of_the_mean_size": 15.1, "mean_absolute_difference_in_changes_between_members_as_percent_of_their_mean_size": 4.3}, "RPBE against HSE06": {"on_each_member's_sign": {"agree": 2, "disagree": 0}, "on_each_pair's_order": {"agree": 1, "disagree": 0}, "mean_difference": -0.115, "mean_absolute_difference_as_percent_of_the_mean_size": 11.2, "mean_absolute_difference_in_changes_between_members_as_percent_of_their_mean_size": 27.5}}}, {"quantity": "the reaction energy, in eV", "methods_and_checks": ["Plane-wave PAW DFT, with waves that fade out about a cutoff of 510 eV and end at 561, the one k-point (¼, ¼, ¼) and 0.01 eV of Gaussian smearing. A learned potential proposed each route, and r²SCAN and HSE06 each relaxed its ends and its elastic band, unless a member's note says otherwise. The other hybrids are single points on HSE06's path, and the other functionals on r²SCAN's. Each member has its own lowest route, so the partner atoms can differ, as well as what the series changes. A route has a start and an end. Each is this route's own local minimum, with the reactants or the products side by side, and their lowest form can lie well under it. Against 10 measured activation energies of H₂'s reaction with dangling bonds and of the H's loss, with zero-point terms, HSE06 was 0.35 eV off on average (16% of their size). That missed our marks, but beat predicting no change between like cases. The others' mean misses were: HISS 0.36 eV (17%), r²SCAN 0.39 eV (18%). At the Si and Ge of a channel, its barriers counted from H₂ in the gas were on average 0.33 eV too low (21%), and its energies to free an H atom 0.48 eV too high (18%). Some of the measured barriers count from H₂ dissolved in the oxide, which could move that first error by 0.1 eV (6%) either way. Those are all in Si, SiGe, SiC or SiO₂, and no other material's, passivant's or step's energy was checked."], "members": [{"member": "0%: a dangling bond on Si, backed by three N, with GaN", "note": "In HSE06 and r²SCAN the step between the relaxed ends differs from its name, as Si167–N248 also breaks and N179–Si189 also forms.", "HSE06": 1.25, "HISS": 1.32, "r²SCAN": 1.31, "RPBE": 1.34}, {"member": "25%: a dangling bond on Si, backed by three N, with Al₀.₂₅Ga₀.₇₅N", "HSE06": 1.51, "HISS": 1.75, "r²SCAN": 1.6, "RPBE": 1.33}], "agreement": {"margin": 0.05, "all methods": {"on_each_member's_sign": {"agree": 2, "disagree": 0}, "on_each_pair's_order": {"agree": 0, "disagree": 0, "too_close_to_tell": 1}}, "HISS against HSE06": {"on_each_member's_sign": {"agree": 2, "disagree": 0}, "on_each_pair's_order": {"agree": 1, "disagree": 0}, "mean_difference": 0.155, "mean_absolute_difference_as_percent_of_the_mean_size": 11.2, "mean_absolute_difference_in_changes_between_members_as_percent_of_their_mean_size": 65.4}, "r²SCAN against HSE06": {"on_each_member's_sign": {"agree": 2, "disagree": 0}, "on_each_pair's_order": {"agree": 1, "disagree": 0}, "mean_difference": 0.075, "mean_absolute_difference_as_percent_of_the_mean_size": 5.4, "mean_absolute_difference_in_changes_between_members_as_percent_of_their_mean_size": 11.5}, "RPBE against HSE06": {"on_each_member's_sign": {"agree": 2, "disagree": 0}, "on_each_pair's_order": {"agree": 0, "disagree": 0, "too_close_to_tell": 1}, "mean_difference": -0.045, "mean_absolute_difference_as_percent_of_the_mean_size": 9.8, "mean_absolute_difference_in_changes_between_members_as_percent_of_their_mean_size": 103.8}}}, {"quantity": "the top's height over the separated reactants, with the site neutral, any molecule in the gas and any carrier at the band edge of the material that each member names, in eV", "methods_and_checks": ["Plane-wave PAW DFT, with waves that fade out about a cutoff of 510 eV and end at 561, the one k-point (¼, ¼, ¼) and 0.01 eV of Gaussian smearing. A learned potential proposed each route, and r²SCAN and HSE06 each relaxed its ends and its elastic band, unless a member's note says otherwise. The other hybrids are single points on HSE06's path, and the other functionals on r²SCAN's. Each member has its own lowest route, so the partner atoms can differ, as well as what the series changes. A route has a start and an end. Each is this route's own local minimum, with the reactants or the products side by side, and their lowest form can lie well under it. Against 10 measured activation energies of H₂'s reaction with dangling bonds and of the H's loss, with zero-point terms, HSE06 was 0.35 eV off on average (16% of their size). That missed our marks, but beat predicting no change between like cases. The others' mean misses were: HISS 0.36 eV (17%), r²SCAN 0.39 eV (18%). At the Si and Ge of a channel, its barriers counted from H₂ in the gas were on average 0.33 eV too low (21%), and its energies to free an H atom 0.48 eV too high (18%). Some of the measured barriers count from H₂ dissolved in the oxide, which could move that first error by 0.1 eV (6%) either way. Those are all in Si, SiGe, SiC or SiO₂, and no other material's, passivant's or step's energy was checked."], "members": [{"member": "0%: a dangling bond on Si, backed by three N, with GaN", "note": "In HSE06 and r²SCAN the step between the relaxed ends differs from its name, as Si167–N248 also breaks and N179–Si189 also forms.", "HSE06": 1.93, "HISS": 2.1, "r²SCAN": 1.85, "RPBE": 1.81}, {"member": "25%: a dangling bond on Si, backed by three N, with Al₀.₂₅Ga₀.₇₅N"}]}]}